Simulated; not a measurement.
{"formula": "CuPN2", "space_group": "I-42d", "property": "core-level shift in X-ray photoemission", "of": {"line": "Cu 2p", "reference": "copper, in space group 225"}, "method": {"name": "r²SCAN without spin–orbit coupling, with a core electron taken out of one atom in a supercell of 64 atoms, and the valence electrons relaxed (ΔSCF). Our own script subtracts the reference crystal's result", "program": "VASP 6.6.1, with our DFT code and pydefect 0.10.1 for a charged supercell's images", "known_error": "In our tests on 31 lines of mostly covalent crystals with a gap and no oxygen or halogen, it missed the measured shifts by 0.3 eV on average, usually too high, and by about 0.9 in diamond, AlN and ZnS, while in ionic oxides most shifts were about 1 eV too high."}, "notes": ["The hole leaves the supercell charged. The screening part includes a correction of +0.40 eV for its periodic images, with the electrons' permittivity of 6.0 to 6.1 that our DFT code gives in r²SCAN.", "Counted from the valence band's top, as the known error's measurements of such crystals are too, a shift tells as much of that top as of the atom's charge. Counted from the Fermi level, as most spectra are, the line would lie higher by up to that top's real distance from the conduction band. The top is r²SCAN's, whose error differs between kinds of state, so a small shift between two crystals with unlike tops may be the functional's.", "A positive shift is a higher binding energy than the reference's. The initial-state part is from the level's depth in the ground state, and the screening part is positive where the hole is screened less well than in the reference. Satellites, vibrations and surfaces are left out.", "The level's depth is from the crystal's own cell, and the screening part from two runs of the supercell with the same settings, with the hole and without. There the hole's atom is a species of its own, and the others may have softer PAW files.", "The reference was calculated at its measured structure.", "The remaining notes are on the crystal's structure and ground state.", "The gap in r²SCAN is typically 20 to 30% too narrow, by our tests."], "values": {"binding_energy_from_the_valence_band_top_eV": 932.08, "binding_energy_shift_eV": -0.62, "initial_state_part_eV": -2.12, "screening_part_eV": 1.5, "counted_from": "the valence band's top", "reference_counted_from": "the Fermi level"}, "structure": {"cell": {"a": 4.461, "c": 7.692}, "sites": [["Cu", "4a", 0, 0, 0], ["P", "4b", 0, 0, 0.5], ["N", "8d", 0.3341, 0.25, 0.125]], "relaxed_in": "r²SCAN", "starting_structure": "a calculated one from the Materials Project"}, "ground_state": {"method": "r²SCAN", "program": "our DFT code", "energy_above_hull_meV_per_atom": 16, "magnetic_order": "none"}, "run_times": {"this_property": ["Our DFT code, r²SCAN DFPT permittivity and Born charges with their ground state (8 atoms, 245 k-points, 480-point k-mesh for the field's response in a reduced basis): 8.4 min on 4 vCPUs (AMD EPYC).", "pydefect, image-charge correction: 2 s on 4 vCPUs (AMD EPYC).", "Its runs, timed or not, include those on its reference."]}}